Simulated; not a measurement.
{"formula": "TlCr5Se8", "space_group": "Cm", "property": "relaxed structure and ground state", "method": {"name": "PBEsol", "program": "VASP 6.6.1", "in_general": "The crystal is relaxed with density functional theory in VASP, a plane-wave PAW code, using PBEsol, a GGA functional, with spin. DFT starts from a learned potential's guess (PET-MAD or PET-OMat) where that lies near the starting structure, and from the starting structure too where the guess goes far. A few collinear magnetic orders are tried wherever a moment survives, and the relaxation keeps the starting symmetry unless such an order lowers it. All this is at 0 K, for perfectly ordered crystals, without zero-point energy, spin–orbit coupling, a Hubbard U or long-range dispersion forces. VASP gives the energies, forces and stresses, and our own optimiser moves the atoms and the cell, with the stress corrected for the finite cutoff.", "caveats": ["Spin–orbit coupling, which is left out, may narrow or close this gap. In our tests on 202 insulators with thallium, pooled over methods from PBE and r²SCAN to hybrids and G₀W₀, it took 0.15 eV off the gap in the median, and up to 1.0."]}, "values": {"volume_Å3_per_atom": 19.57, "density_g_per_cm3": 6.64, "formation_energy_eV_per_atom": -0.492, "band_gap_eV": 0.23, "least_direct_gap_eV": 0.36, "magnetic_order": "ferrimagnetic", "net_spin_moment_μB_per_formula_unit": 3.0, "largest_atomic_spin_moment_μB": 2.57}, "structure": {"cell": {"a": 18.335, "b": 3.584, "c": 8.623, "beta": 104.75}, "sites": [["Tl", "2a", 0, 0, 0], ["Cr", "2a", 0.1494, 0, 0.4881], ["Cr", "2a", 0.1953, 0, 0.8271], ["Cr", "2a", 0.4804, 0, 0.4939], ["Cr", "2a", 0.7818, 0, 0.1557], ["Cr", "2a", 0.8383, 0, 0.5047], ["Se", "2a", 0.0592, 0, 0.656], ["Se", "2a", 0.2512, 0, 0.3375], ["Se", "2a", 0.323, 0, 0.0011], ["Se", "2a", 0.4022, 0, 0.6825], ["Se", "2a", 0.5756, 0, 0.3267], ["Se", "2a", 0.6534, 0, 0.9825], ["Se", "2a", 0.7339, 0, 0.655], ["Se", "2a", 0.9179, 0, 0.3142]], "relaxed_in": "PBEsol", "starting_structure": "a measured one from the Crystallography Open Database", "before_relaxation": {"space_group": "C2/m", "cell": {"a": 18.699, "b": 3.594, "c": 8.942, "beta": 104.7}, "sites": [["Tl", "2a", 0, 0, 0], ["Cr", "2d", 0, 0.5, 0.5], ["Cr", "4i", 0.1571, 0, 0.4819], ["Cr", "4i", 0.2046, 0, 0.8336], ["Se", "4i", 0.0738, 0, 0.6613], ["Se", "4i", 0.2604, 0, 0.3425], ["Se", "4i", 0.3319, 0, 0.007], ["Se", "4i", 0.415, 0, 0.6789]]}}, "measured": ["Measured at an unlisted temperature, in space group C2/m: a = 18.699 Å, b = 3.594 Å, c = 8.942 Å and β = 104.70° (Klepp and Boller, Journal of Solid State Chemistry 48, 388, 1983; COD 1536714). The relaxed volume is 5.7% smaller. The relaxed crystal is less symmetric than the measured one: its cell's shape differs by strains of up to 1.7%, and its atoms are displaced by up to 0.18 Å."], "notes_on_the_results": {"notes": ["Relaxed TlCr₅Se₈: space group Cm, 14 atoms in the primitive cell, 19.57 Å³ per atom, 6.64 g/cm³", "The crystal began in space group C2/m with 14 atoms in the primitive cell, and lost some of that symmetry.", "Neighbours: Tl has 10 Se at 3.33 to 3.71 Å and 2 Tl at 3.58 Å. Cr1, Cr2, Cr4 and Cr5 have 6 Se at 2.44 to 2.58 Å and 1 Cr at 2.83 to 2.92 Å [CrSe₆ octahedron, angles 81 to 98°]. Cr3 has 6 Se at 2.43 to 2.53 Å [CrSe₆ octahedron, angles 85 to 99°]. Se1 has 4 Cr (1 at 2.46, 2 at 2.49 and 1 at 2.56 Å) and 1 Tl at 3.41 Å. Se2 and Se7 have 5 Cr at 2.53 to 2.58 Å. Se3, Se4 and Se6 have 3 Cr at 2.43 to 2.47 Å and 2 Tl at 3.37 to 3.71 Å. Se5 has 3 Cr (2 at 2.45 and 1 at 2.53 Å) and 2 Tl at 3.33 Å. Se8 has 4 Cr (2 at 2.45, 1 at 2.46 and 1 at 2.52 Å) and 1 Tl at 3.42 Å.", "Formation energy: −0.492 eV per atom, from hcp Tl (space group P6_3/mmc), bcc Cr (space group Im-3m) and trigonal Se (space group P3_121).", "Magnetism: undecided, since the lowest states are too close to rank with confidence. One has opposed spins and no net moment, and the results here are for another, which is ferrimagnetic, with a net moment of 3.00 μB per formula unit (μ₀M = 0.128 T). Spins are opposed in all of the Cr1–Cr2 pairs at 2.83 Å and in all of the Cr4–Cr5 pairs at 2.92 Å. The moments within atomic spheres, whose radii are about 0.4 of each atom's shortest bond and so grow with it, are Cr3 2.45, Cr1 2.57, Cr5 −2.37, Cr2 −2.42, Cr4 2.48, Se1 −0.05, Se5 −0.08 μB.", "This is the lowest state found from 40 collinear starts. On one structure from earlier in the search, far from the final one, rougher runs with fewer k-points give the states these energies in meV per Cr, by the share of Cr–Cr pairs that are opposed: all at 2.87 Å, all at 3.39 Å and none at 3.87 Å, −105; all at 2.87 Å, all at 3.39 Å and all at 3.87 Å, −99; this order (all at 2.87 Å, 2/3 at 3.39 Å and all at 3.87 Å), −88; all at 2.87 Å, 2/3 at 3.39 Å and none at 3.87 Å, −81; parallel, 0. With each relaxed and with the full k-points, this state lies 61 meV per Cr below parallel spins. The order that is lowest in the list ends 1.6 meV per Cr above this one. The gap depends on the order: in PBEsol and on the same k-points, the other state, with opposed spins and no net moment, has no gap. The list leaves out further states, from −43 up.", "Band gap (PBEsol): 0.23 eV, indirect, from a point near k = (0.78, 0.05, −0.41) to the zone-boundary point k = (0.5, 0.5, −0.5). Both edges belong to the minority spin. The least direct gap within one spin is 0.36 eV, at a point near k = (0.44, 0, −0.25). Spin–orbit coupling, which is left out, may narrow or close this gap. In our tests on 202 insulators with thallium, pooled over methods from PBE and r²SCAN to hybrids and G₀W₀, it took 0.15 eV off the gap in the median, and up to 1.0. Here k is in the reciprocal axes of the conventional cell."]}, "run_times": {"this_calculation": ["VASP, PBEsol single point, 23 runs (14 atoms, light settings): from 55 s (25 k-points, spin-polarised) to 3.3 min (96 k-points, spin-polarised) on 16 vCPUs, summing to 56 min.", "VASP, PBEsol single point, 23 runs (28 atoms, spin-polarised, light settings): from 3.7 min (54 k-points) to 11 min (60 k-points) on 32 vCPUs, summing to 2.6 h.", "The learned potential PET-OMat, finite-difference Hessian to precondition DFT's relaxation, 22 runs: from 8 s (14 atoms) to 15 s (28 atoms) on 4 vCPUs (AMD EPYC), summing to 4.4 min.", "VASP, PBEsol relaxation, 8 runs (14 atoms, spin-polarised): from 5.1 min (40 k-points, 4 steps) to 40 min (40 k-points, 19 steps) on 16 vCPUs, summing to 2.2 h.", "VASP, PBEsol relaxation, 14 runs (28 atoms, spin-polarised): from 15 min (54 k-points, 3 steps) to 54 min (96 k-points, 3 steps) on 32 vCPUs, summing to 6.6 h.", "VASP, PBEsol single point with band energies (14 atoms, 192 k-points, bands at 223 k-points, spin-polarised): 24 min on 16 vCPUs (Intel Xeon).", "Together these used 351 vCPU-hours."]}}